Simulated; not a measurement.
{"formula": "Rb3CuGe4", "space_group": "Pmmn", "property": "electric field gradients and quadrupole couplings", "method": {"name": "r²SCAN", "program": "dft", "known_error": "In our tests on 74 crystals, 83 quadrupole couplings of various elements lay typically 10% from the measured ones, and within 25% four times in five, though small ones can be far off."}, "notes": ["The gradients are for atoms at rest. Vzz is the tensor's principal value of largest size. A coupling is the size of eQVzz/h, for the isotope's tabulated quadrupole moment Q (Stone, IAEA, INDC(NDS)-0833, 2021). A site's number counts its element's sites in the structure's order.", "The remaining notes are on the crystal's structure and ground state.", "In an intermetallic compound, boride, carbide or silicide of a transition metal, the gap in r²SCAN can be too wide as well as too narrow."], "caution": "Some of these results are doubtful; see the notes after them.", "values": {"sites": {"Rb1": {"Vzz_1e21_V_per_m2": 8.09, "asymmetry": 0.52, "isotope": "87Rb", "quadrupole_coupling_size_MHz": 26.1, "highest_NQR_line_MHz": 13.6}, "Rb2": {"Vzz_1e21_V_per_m2": -3.97, "asymmetry": 0.22, "isotope": "87Rb", "quadrupole_coupling_size_MHz": 12.8, "highest_NQR_line_MHz": 6.47}, "Cu": {"Vzz_1e21_V_per_m2": -8.03, "asymmetry": 0.13, "Vzz_axis": "along c", "isotope": "63Cu", "quadrupole_coupling_size_MHz": 42.7, "highest_NQR_line_MHz": 21.4}, "Ge1": {"Vzz_1e21_V_per_m2": -4.1, "asymmetry": 0.93, "isotope": "73Ge", "quadrupole_coupling_size_MHz": 19.4, "highest_NQR_line_MHz": 3.0}, "Ge2": {"Vzz_1e21_V_per_m2": 3.73, "asymmetry": 0.85, "isotope": "73Ge", "quadrupole_coupling_size_MHz": 17.7, "highest_NQR_line_MHz": 2.76}}}, "structure": {"origin_choice": 2, "cell": {"a": 6.934, "b": 12.561, "c": 5.884}, "sites": [["Rb", "2a", 0.25, 0.25, 0.0596], ["Rb", "4e", 0.25, 0.0145, 0.6607], ["Cu", "2b", 0.25, 0.75, 0.8078], ["Ge", "4e", 0.25, 0.6441, 0.1608], ["Ge", "4f", 0.5589, 0.25, 0.547]], "relaxed_in": "r²SCAN", "starting_structure": "a calculated one from the Alexandria database"}, "ground_state": {"method": "r²SCAN", "program": "dft", "energy_above_hull_meV_per_atom": 0, "magnetic_order": "none"}, "notes_on_the_results": {"notes": ["By Löwdin's projections, Cu's d orbitals hold 9.77 electrons, and dxy + dx²−y² − (dxz + dyz)/2 − dz² is +0.09, with z along the axis of Vzz. These counts move charge from anions to cations, so they compare only between sites with like neighbours, and to about 0.03 electron. A positive imbalance makes Vzz more positive, but uneven p orbitals, which aren't counted, often outweigh it.", "Where the asymmetry is near 1, Vzz's sign and axis say little."]}, "run_times": {"this_property": ["r²SCAN single point with electric field gradients (16 atoms, 80 k-points): 36 s on 4 vCPUs (Intel Xeon).", "r²SCAN single point (16 atoms, 80 k-points): 53 s on 4 vCPUs (Intel Xeon).", "Together these used 5.9 vCPU-minutes."]}}